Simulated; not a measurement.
{"formula": "CaP4O11", "space_group": "P2_1/c", "property": "refractive index and optical absorption", "method": {"name": "r²SCAN by independent particles, moved to HSE06's gap, without excitons, local fields, phonons or spin–orbit coupling", "program": "dft", "known_error": "In our tests on 54 crystals with direct gaps over 1.2 eV, it missed the refractive index measured below the gap by 3% on average, while Abbe numbers were about a quarter too high, and absorption near the edge was often only half the measured."}, "notes": ["The onsets share the error of HSE06's gap. In our tests on 19 crystals other than halides to which it gave over 6 eV, HSE06 missed the measured gap, mostly an edge of absorption, by 0.65 eV on average, and was usually too narrow.", "The remaining notes are on the crystal's structure and ground state.", "The gap in r²SCAN is typically 20 to 30% too narrow, by our tests."], "values": {"refractive_index_at_long_wavelengths": 1.5, "electronic_permittivity": 2.26, "refractive_index_at_589_nm": 1.51, "refractive_index_at_589_nm_by_polarisation": {"perpendicular to the bc plane": 1.5, "along b": 1.52, "along c": 1.53}, "birefringence_at_long_wavelengths": 0.027, "birefringence_at_589_nm": 0.028, "abbe_number": 80, "onset_of_direct_absorption_at_1_per_μm_eV": 8.25, "onset_above_band_gap_eV": 0.84, "onset_of_direct_absorption_at_10_per_μm_eV": 9.27, "direct_absorption_at_589_nm_per_μm": 0, "efficiency_of_an_ideal_solar_cell_0.5_μm_thick_by_direct_absorption_percent": 0.0}, "measured": ["Measured on CaP4O11 (phase not stated): refractive index 1.499 (at 589 nm, greatest principal value).", "Measured on CaP4O11 (phase not stated): refractive index 1.497 (at 589 nm, middle principal value).", "Measured on CaP4O11 (phase not stated): refractive index 1.47 (at 589 nm, least principal value)."], "structure": {"cell": {"a": 8.617, "b": 12.723, "c": 12.157, "beta": 133.01}, "sites": [["Ca", "4e", 0.0057, 0.0282, 0.2358], ["P", "4e", 0.0019, 0.7128, 0.9073], ["P", "4e", 0.3471, 0.1565, 0.604], ["P", "4e", 0.3478, 0.667, 0.2289], ["P", "4e", 0.3581, 0.504, 0.6699], ["O", "4e", 0.0027, 0.6049, 0.864], ["O", "4e", 0.0277, 0.1939, 0.1759], ["O", "4e", 0.1692, 0.2217, 0.575], ["O", "4e", 0.2195, 0.7338, 0.082], ["O", "4e", 0.2244, 0.6093, 0.2505], ["O", "4e", 0.23, 0.5295, 0.7058], ["O", "4e", 0.2706, 0.0127, 0.0166], ["O", "4e", 0.2839, 0.0933, 0.4792], ["O", "4e", 0.4574, 0.0945, 0.7532], ["O", "4e", 0.4979, 0.5987, 0.2276], ["O", "4e", 0.4921, 0.7464, 0.8552]], "relaxed_in": "r²SCAN", "starting_structure": "a calculated one from the Materials Project"}, "ground_state": {"method": "r²SCAN", "program": "dft", "energy_above_hull_meV_per_atom": 0, "magnetic_order": "none"}, "notes_on_the_results": {"notes": ["Every transition is moved up by 1.14 eV, which makes the least direct gap 7.44 eV, as in HSE06. The band gap in HSE06 is 7.42 eV, and without phonons nothing is absorbed between the two.", "The transition across r²SCAN's least direct gap, at Γ, is forbidden or nearly so: its Kane energy 2|p|²/m is under 0.01 eV. The first transition at that point whose mean Kane energy is 1 eV or more lies 0.81 eV higher.", "Direct absorption that is under 1 per μm, but can still matter in a thick piece, begins at the least direct gap of 7.44 eV.", "Some polarisation reaches 1 per μm at 8.23 eV, and at 8.42 eV all of them do, a spread of 0.19 eV. The first polarisation lies along b and the last at 6° from c, 90° apart.", "Up to 14 eV, the mean ε₂, smoothed, has a peak of 3.3 at 10.8 eV."]}, "run_times": {"this_property": ["HSE06 single point with band energies (64 atoms, 4 k-points, bands at 4 k-points): 46 s on 32 vCPUs (AMD EPYC).", "r²SCAN single point with independent-particle optics, 2 runs (64 atoms, 24 k-points): 77 s (1 k-point for the optics, 156 empty bands) and 53 min (236 empty bands) on 16 vCPUs (AMD EPYC).", "Together these used 15 vCPU-hours."]}}